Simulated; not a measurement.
{"title": "Selective deposition: binding and first reactions of HfCpCl₃ [trichloro(cyclopentadienyl)hafnium] on Si(100)-(2×1), with one H on each dimer atom", "notation": "A star marks what is bound to the surface. Cp is cyclopentadienyl.", "series": [{"series": "Selective deposition: HfCpCl₃ [trichloro(cyclopentadienyl)hafnium] on each surface", "what_changes": "the surface"}, {"series": "Selective deposition: each precursor on Si(100)-(2×1), with one H on each dimer atom", "what_changes": "the precursor"}], "method": {"slab": "The slab was cut from the bulk crystal, with 7 atomic layers and an H-capped back. The lowest 2 layers and their H are held. For this record DFT relaxed all but the 32 held atoms of the slab's 80 (Si₅₆H₂₄), in a periodic cell of 10.87 by 10.87 Å at 90° (1.18 nm²) that is 30 Å high.", "dft": "Plane-wave PAW DFT, with a cutoff of 510 eV (around which the plane waves fade out), a 2×2 mesh of k-points shifted from Γ by 0.5 and 0.5 of a step, Gaussian smearing of 0.01 eV and a dipole correction. Each gas is one molecule in a box, at the same cutoff. Structures were converged on r²SCAN+rVV10's own forces, to 0.03 eV/Å unless a doubt says otherwise, by our optimiser, in which a learned potential only chooses the next point. Each energy is then a single point with a search for lower electronic states, magnetic ones included. The values in HSE06-D3(BJ), optB88-vdW, rev-vdW-DF2 and ωB97M-V are such single points on r²SCAN+rVV10's structures, and not those methods' own minima or saddles. The values on a finer k-mesh are single points on the same structures. ωB97M-V was run only where r²SCAN+rVV10 gives the slab a gap of over 1.2 eV in all the states concerned.", "search_for_poses": "Poses of the whole molecule were proposed by the learned potential PET-MAD-S 1.6.0 and another learned potential, from 240 starts and by brief heating. DFT relaxed 6 of the lowest. The bound state is the lowest that stayed whole, of those and of the reactions' own starts, and a lower one may exist.", "search_for_reactions": "The sorts of reaction were chosen by rule, from the molecule's groups and the face's sites. Each was searched with the potential PET-MAD (PET-MAD-S 1.6, learned from r²SCAN without spin), with D3(BJ) added, from many docked starts at a few sites of each kind and from the lowest poses, by climbing from half-made bonds and by driving them. A second search with a learned potential proposed further paths. DFT followed the likeliest paths of the likeliest sorts, going by their tops and by how firmly their products are held. A product is its own path's, and a lower one may lie at another site. A saddle has a negative curvature in DFT, and was followed down on both sides. No barrier was searched for between the gas, the bound state and a path's own start. A lower path, or another reaction altogether, may exist.", "warnings": "The optimiser's points go through the program's interface for dynamics, which can warn of a trajectory's energy whenever the search jumps to an unrelated structure. A real change of electronic state at a given structure shows against its single point, and is then listed as a doubt.", "states": "All of these are r²SCAN+rVV10's, unless a key names another method. An atom's number is its place in the cell, and a bonded neighbour is any atom within about 1.3 times the sum of the covalent radii, which at a saddle can be a mere contact. Energies count from the surface before the step, with any arriving gas far away. An imaginary wavenumber is from DFT's curvature along a direction that the optimiser's model gave, so its size is a lower limit. Bader's charges are left out where their basins were doubtful, and on a slab with covalent bonds between like atoms, where their signs can mislead. Löwdin's are on another scale, and are too positive by the electrons that their orbitals miss, as their mean shows. A slab's gap and edges are those of the whole thin slab at its k-points, surface states and underside included, so they aren't the material's own. Those points omit Γ, so they can overstate even the slab's gap, and serve only to compare states. Where a molecule has no bound empty level, its LUMO is a state of its box. The dipole is the whole cell's, and is positive where its positive end is on top. Lists of vibrations hold the other atoms still, and so can give a smaller imaginary one. Positions are those of the molecule and the atoms that hold it, with the vacuum along +z."}, "known_errors": ["This method's transition states missed our check against measurements: r²SCAN+rVV10 put 18 of 19, mostly of small molecules on silicon and metals, lower against the gas than experiments do, and was off by 0.38 eV on average (76% of their mean size, or 3.7 decades in a rate at 250 °C), and rev-vdW-DF2 by 0.30 eV (59%). A second check judged r²SCAN+rVV10's mean errors by pass marks that we fixed beforehand. Its measurements are mostly of small molecules, and its desorptions mostly of weakly bound ones, near 200 K. The 55 free-energy barriers to desorption from metals were 22% off, mostly too high, which passes, but is no better than guessing one value for all (rev-vdW-DF2 was 30% off, mostly too low, and misses). Without Au and Ag r²SCAN+rVV10's error is 32%, which would miss. The 31 on bare oxides and graphite were 18% off, which passes (rev-vdW-DF2 was 29% off, and misses). The 20 prefactors of desorption were 1.5 decades off, mostly too high, which only just passes, but is no better than guessing one value for all. The 16 free-energy barriers to a first reaction on metals were 26% off, mostly too low, which misses (rev-vdW-DF2 was 26% off, mostly too low, and misses). The 14 free-energy barriers to a layer's decomposition on metals were 51% off, mostly too high, which misses, and is no better than guessing one value for all (rev-vdW-DF2 was 50% off, and misses). The worst was four times too high, in a perfect layer that left its fragments no free site, and 3 more layers gave no value. The 10 chances that a precursor reacts at a collision were 4.2 decades off, too high in 8, which misses, and is no better than guessing one value for all (rev-vdW-DF2 was 4.0 decades off, too high in 8, and misses). About half of those references are our estimates from the dose that saturates a face, whereas the calculation is for its best site. The 12 chances that H₂ or CH₄ reacts at a collision with a metal were 1.6 decades off, too high in 12, which passes (rev-vdW-DF2 was 1.0 decades off, too high in 10, and passes). The 43 full layers' densities were 27% off, which misses. On metals the outcome was right for 42 of 43 molecules that react on heating, and 18 of 27 that leave whole, which misses. Another 5 of its slowest cases hadn't ended. No rate was checked for a precursor of Mo, Ru or Hf, on a native oxide, or for any precursor on a layer.", "In r²SCAN+rVV10, 39 bound states moved by 0.02 eV on average (1% of the binding), and by 0.2 eV at most. The tops of 34 fastest reactions moved by 0.11 eV (11% of the barrier): four were lower by 0.1 to 0.5 eV, and three were higher, the worst by 0.8 and 1.2 eV. Once a slower reaction's top fell by 0.5 eV, which made it the fastest. Both searches share their potentials and their rules for sites, so they can miss the same path.", "Outside the rates, energies are electronic ones, extrapolated to no smearing, with no zero-point, thermal or entropy terms and no spin–orbit coupling. They hold for this slab and coverage, and the slab's size wasn't varied for this case.", "The face is one ideal slab, without steps, defects or impurities other than any that its description names, and it carries one such molecule in each cell.", "These are calculated steps on ideal slabs, and no forecast of whether or where a film grows, even where the methods agree. A rule that we built on such steps called 22 of 50 published cases of selective deposition rightly (44%), where always saying “no selectivity” gets 25.", "Our H-terminated Si(100) is taken to keep all its H, but a dimer's loss of H₂ costs only 2.2 eV on average in r²SCAN+rVV10. So a hot face has some bare dimers, whose reactions are left out, and can outweigh those that are given."], "doubts": ["This is the flat monohydride, whereas a wafer that was last cleaned in HF is rougher and richer in H."], "binding": {"value": {"quantity": "adsorption energy, which is negative where it binds. With its sign turned it's the barrier to desorption, if none lies in the way of adsorption", "eV": {"r²SCAN+rVV10": -0.47, "HSE06-D3(BJ)": -0.67, "optB88-vdW": -0.63, "rev-vdW-DF2": -0.45, "ωB97M-V": -0.61, "r²SCAN+rVV10 on a finer k-mesh": -0.47}, "agreement": "The slab's 5 methods with dispersion agree on the sign, and span 0.22 eV, or 47% of r²SCAN+rVV10's value."}, "relaxed_poses_above_the_lowest_in_r²SCAN+rVV10_eV": "0.00, 0.00, 0.00, 0.00, 0.00, 0.00. These are the relaxations' own energies, before any search for a lower magnetic state.", "held_by": "no bond or hydrogen bond, going by distances", "shortest_distances_Å": {"its Hf to the face's H": 3.0}, "states": {"the surface alone": {"bonded_neighbours_Å": {"H78": "Si54 1.49", "H80": "Si56 1.49"}, "loewdin_charges_e": {"H78": -0.04, "H80": -0.04, "mean of all atoms": 0.04}, "gap_eV": {"r²SCAN+rVV10": 1.69, "HSE06-D3(BJ)": 2.12}, "band_edges_from_the_vacuum_eV": {"r²SCAN+rVV10": {"highest_filled": -5.24, "lowest_empty": -3.56}, "HSE06-D3(BJ)": {"highest_filled": -5.49, "lowest_empty": -3.37}}, "dipole_e_Å": 0.04}, "the free molecule": {"bonded_neighbours_Å": {"Hf81": "Cl94 2.33, Cl92 2.33, Cl93 2.33, C82 2.47, C85 2.48, C84 2.48, C83 2.48, C86 2.48", "Cl93": "Hf81 2.33"}, "loewdin_charges_e": {"Hf81": 1.2, "Cl93": -0.29, "mean of all atoms": 0.04}, "homo_lumo_gap_eV": {"r²SCAN+rVV10": 4.69, "HSE06-D3(BJ)": 5.51}}, "the bound molecule": {"bonded_neighbours_Å": {"H78": "Si54 1.49", "H80": "Si56 1.49", "Hf81": "Cl94 2.34, Cl92 2.34, Cl93 2.34, C84 2.47, C83 2.48, C86 2.49, C85 2.49, C82 2.49", "Cl93": "Hf81 2.34"}, "loewdin_charges_e": {"H78": -0.04, "H80": -0.09, "Hf81": 1.19, "Cl93": -0.28, "mean of all atoms": 0.04}, "gap_eV": {"r²SCAN+rVV10": 1.68, "HSE06-D3(BJ)": 2.11}, "dipole_e_Å": 0.13}}, "vibrations": {"method": "r²SCAN+rVV10, harmonic, with imaginary wavenumbers written as negative", "moving_atoms": "C5H5Cl3Hf", "zero_point_energy_less_the_reactants_eV": 0.01, "wavenumbers_per_cm": [3244, 3232, 3224, 3215, 3211, 1465, 1463, 1389, 1388, 1282, 1147, 1085, 1081, 1034, 1034, 928, 925, 861, 861, 839, 832, 829, 624, 623, 364, 360, 356, 303, 286, 264, 131, 118, 112, 111, 106, 59, 53, 44, 29, 19, 13, 5]}, "positions_Å": "Si54 -0.51 8.68 14.95; Si56 0.52 2.19 14.91; H78 -0.13 8.35 16.35; H80 0.12 2.53 16.30; Hf81 0.02 3.97 18.93; C82 -2.05 2.92 18.04; C83 -1.30 1.89 18.66; C84 -1.26 2.17 20.05; C85 -1.98 3.37 20.28; C86 -2.46 3.83 19.03; H87 -2.25 3.01 16.98; H88 -0.83 1.06 18.17; H89 -0.74 1.59 20.80; H90 -2.11 3.86 21.23; H91 -3.03 4.74 18.87; Cl92 1.97 2.71 18.68; Cl93 -0.04 5.47 17.13; Cl94 0.53 5.37 20.73"}, "reactions": [{"sort": "a swap of its Cl for the hydrogen of the face's Si–H", "equation": "Si–H* + HfCpCl₃ → Si–Cl* + HfH(C₅H₅)Cl₂", "reacting_bonds": {"where_the_path's_search_began": "at a SiH bonded to three Si", "bonds_to_form": ["Si55–Cl92", "Hf81–H79"], "bonds_to_break": ["Si55–H79"], "bonds_free_to_break_or_stay": ["Hf81–Cl92"]}, "outcome": "One saddle was found on the path.", "values": [{"quantity": "barrier, from the bound molecule to the highest saddle", "eV": {"r²SCAN+rVV10": 1.2, "HSE06-D3(BJ)": 1.14, "optB88-vdW": 1.18, "rev-vdW-DF2": 1.14, "ωB97M-V": 1.25, "r²SCAN+rVV10 on a finer k-mesh": 1.2}, "agreement": "The slab's 5 methods with dispersion span 0.11 eV, or 9% of r²SCAN+rVV10's value."}, {"quantity": "energy of the highest saddle, from the reactants apart", "eV": {"r²SCAN+rVV10": 0.73, "HSE06-D3(BJ)": 0.47, "optB88-vdW": 0.55, "rev-vdW-DF2": 0.68, "ωB97M-V": 0.64, "r²SCAN+rVV10 on a finer k-mesh": 0.73}, "agreement": "The slab's 5 methods with dispersion agree on the sign, and span 0.26 eV, or 36% of r²SCAN+rVV10's value."}, {"quantity": "reaction energy with all the products on the surface, from the reactants apart", "eV": {"r²SCAN+rVV10": 0.5, "HSE06-D3(BJ)": 0.18, "optB88-vdW": 0.31, "rev-vdW-DF2": 0.47, "ωB97M-V": 0.29, "r²SCAN+rVV10 on a finer k-mesh": 0.5}, "agreement": "The slab's 5 methods with dispersion agree on the sign, and span 0.32 eV, or 64% of r²SCAN+rVV10's value."}, {"quantity": "reaction energy with the by-product in the gas, from the reactants apart", "eV": {"r²SCAN+rVV10": 1.08, "HSE06-D3(BJ)": 0.98, "optB88-vdW": 0.99, "rev-vdW-DF2": 1.0, "ωB97M-V": 0.99, "r²SCAN+rVV10 on a finer k-mesh": 1.08}, "agreement": "The slab's 5 methods with dispersion agree on the sign, and span 0.10 eV, or 9% of r²SCAN+rVV10's value."}, {"quantity": "desorption energy of the by-product, which includes the surface's relaxation afterwards, with no barrier searched for", "eV": {"r²SCAN+rVV10": 0.58, "HSE06-D3(BJ)": 0.8, "optB88-vdW": 0.68, "rev-vdW-DF2": 0.53, "ωB97M-V": 0.7, "r²SCAN+rVV10 on a finer k-mesh": 0.58}, "agreement": "The slab's 5 methods with dispersion agree on the sign, and span 0.27 eV, or 47% of r²SCAN+rVV10's value."}], "states": [{"state": "the path's start", "is": "a minimum", "energy_eV": -0.47, "lengths_Å": {"Si55–Cl92": 3.99, "Hf81–H79": 2.98, "Si55–H79": 1.49, "Hf81–Cl92": 2.34}, "bonded_neighbours_Å": {"Si55": "H79 1.49, Si47 2.35, Si42 2.35, Si54 2.40", "H79": "Si55 1.49", "Hf81": "Cl93 2.34, Cl94 2.34, Cl92 2.34, C85 2.47, C86 2.48, C84 2.48, C82 2.48, C83 2.49", "Cl92": "Hf81 2.34"}, "loewdin_charges_e": {"Si55": 0.16, "H79": -0.09, "Hf81": 1.19, "Cl92": -0.28, "mean of all atoms": 0.04}, "gap_eV": {"r²SCAN+rVV10": 1.68, "HSE06-D3(BJ)": 2.11}, "dipole_e_Å": 0.16}, {"state": "the saddle", "is": "a saddle", "energy_eV": 0.73, "lengths_Å": {"Si55–Cl92": 2.21, "Hf81–H79": 1.92, "Si55–H79": 2.0, "Hf81–Cl92": 2.67}, "angles_deg": {"H79–Si55–Cl92": 74, "Hf81–Cl92–Si55": 89, "Si55–H79–Hf81": 122, "Cl92–Hf81–H79": 65}, "imaginary_wavenumber_per_cm": 43, "bonded_neighbours_Å": {"Si55": "Cl92 2.21, Si42 2.36, Si47 2.40, Si54 2.42", "H79": "Hf81 1.92", "Hf81": "H79 1.92, Cl94 2.36, Cl93 2.36, Cl92 2.67, C85 2.46, C86 2.47, C84 2.49, C82 2.49, C83 2.50", "Cl92": "Si55 2.21, Hf81 2.67"}, "loewdin_charges_e": {"Si55": 0.34, "H79": -0.25, "Hf81": 1.13, "Cl92": -0.18, "mean of all atoms": 0.04}, "gap_eV": {"r²SCAN+rVV10": 1.67, "HSE06-D3(BJ)": 2.11}, "dipole_e_Å": 0.11}, {"state": "the path's end", "is": "a minimum", "energy_eV": 0.5, "lengths_Å": {"Si55–Cl92": 2.1, "Hf81–H79": 1.84, "Si55–H79": 2.89, "Hf81–Cl92": 3.59}, "bonded_neighbours_Å": {"Si55": "Cl92 2.10, Si47 2.35, Si42 2.35, Si54 2.40", "H79": "Hf81 1.84", "Hf81": "H79 1.84, H78 2.21, Cl94 2.36, Cl93 2.38, C86 2.45, C82 2.47, C85 2.48, C83 2.49, C84 2.49, Si54 3.32", "Cl92": "Si55 2.10"}, "loewdin_charges_e": {"Si55": 0.37, "H79": -0.26, "Hf81": 1.11, "Cl92": -0.24, "mean of all atoms": 0.04}, "gap_eV": {"r²SCAN+rVV10": 1.67, "HSE06-D3(BJ)": 2.11}, "dipole_e_Å": 0.08, "other_bonds_since_the_reactants": "Si54–Hf81 and H78–Hf81 formed"}, {"state": "the surface after the step", "is": "a minimum", "lengths_Å": {"Si55–Cl92": 2.08}, "bonded_neighbours_Å": {"Si55": "Cl92 2.08, Si42 2.35, Si47 2.35, Si54 2.41", "Cl92": "Si55 2.08"}, "loewdin_charges_e": {"Si55": 0.37, "Cl92": -0.25, "mean of all atoms": 0.04}, "gap_eV": {"r²SCAN+rVV10": 1.67, "HSE06-D3(BJ)": 2.1}, "band_edges_from_the_vacuum_eV": {"r²SCAN+rVV10": {"highest_filled": -5.45, "lowest_empty": -3.78}, "HSE06-D3(BJ)": {"highest_filled": -5.71, "lowest_empty": -3.61}}, "dipole_e_Å": -0.1}, {"state": "the leaving gas", "is": "a molecule of HfC₅H₆Cl₂", "lengths_Å": {"Hf81–H79": 1.81}, "bonded_neighbours_Å": {"H79": "Hf81 1.81", "Hf81": "H79 1.81, Cl94 2.33, Cl93 2.33, C86 2.46, C85 2.46, C82 2.48, C84 2.48, C83 2.49"}, "loewdin_charges_e": {"H79": -0.24, "Hf81": 1.15, "mean of all atoms": 0.04}, "homo_lumo_gap_eV": {"r²SCAN+rVV10": 4.44, "HSE06-D3(BJ)": 5.29}}], "vibrations_at_its_top": {"method": "r²SCAN+rVV10, harmonic, with imaginary wavenumbers written as negative", "moving_atoms": "C5H6Cl3HfSi", "zero_point_energy_less_the_reactants_eV": -0.01, "wavenumbers_per_cm": [3245, 3235, 3231, 3221, 3214, 1470, 1463, 1424, 1394, 1389, 1285, 1149, 1088, 1084, 1038, 1034, 930, 925, 898, 862, 861, 841, 838, 827, 654, 626, 620, 402, 358, 349, 335, 303, 286, 274, 273, 203, 165, 136, 127, 121, 101, 68, 62, 42, 41, 31, 19, -31]}, "positions_Å": {"the saddle": "Si42 6.83 9.43 13.75; Si47 9.58 12.11 13.70; Si54 10.41 8.68 14.97; Si55 8.63 10.32 14.99; H79 7.94 9.15 16.46; Hf81 8.26 9.55 18.31; C82 6.39 10.96 19.17; C83 5.79 9.96 18.37; C84 6.02 8.71 19.00; C85 6.77 8.94 20.17; C86 6.99 10.34 20.28; H87 6.40 12.02 18.95; H88 5.27 10.11 17.44; H89 5.72 7.74 18.62; H90 7.13 8.19 20.85; H91 7.55 10.83 21.06; Cl92 8.23 11.68 16.69; Cl93 10.19 10.59 19.18; Cl94 9.02 7.33 18.45", "the surface after the step": "Si42 6.86 9.43 13.72; Si47 9.59 12.16 13.72; Si54 10.37 8.66 14.94; Si55 8.66 10.36 14.91; Cl92 8.12 10.91 16.84"}}, {"sort": "scission of its Hf–Cl bond", "equation": "HfCpCl₃ → Hf(C₅H₅)Cl₂* + Cl*, opening one of the face's Si–Si bonds", "reacting_bonds": {"where_the_path's_search_began": "with the molecule's Hf brought to a SiH bonded to three Si, and its Cl to a SiH bonded to three Si, across the bond between those", "bonds_to_form": ["Hf81–Si49", "Cl93–Si52"], "bonds_to_break": ["Hf81–Cl93", "Si49–Si52"]}, "outcome": "One saddle was found on the path.", "values": [{"quantity": "barrier, from the bound molecule to the highest saddle", "eV": {"r²SCAN+rVV10": 1.75, "HSE06-D3(BJ)": 1.68, "optB88-vdW": 1.67, "rev-vdW-DF2": 1.63, "ωB97M-V": 1.84, "r²SCAN+rVV10 on a finer k-mesh": 1.74}, "agreement": "The slab's 5 methods with dispersion span 0.21 eV, or 12% of r²SCAN+rVV10's value."}, {"quantity": "energy of the highest saddle, from the reactants apart", "eV": {"r²SCAN+rVV10": 1.28, "HSE06-D3(BJ)": 1.01, "optB88-vdW": 1.04, "rev-vdW-DF2": 1.18, "ωB97M-V": 1.22, "r²SCAN+rVV10 on a finer k-mesh": 1.28}, "agreement": "The slab's 5 methods with dispersion agree on the sign, and span 0.27 eV, or 21% of r²SCAN+rVV10's value."}, {"quantity": "reaction energy with all the products on the surface, from the reactants apart", "eV": {"r²SCAN+rVV10": 0.52, "HSE06-D3(BJ)": 0.22, "optB88-vdW": 0.29, "rev-vdW-DF2": 0.49, "ωB97M-V": 0.32, "r²SCAN+rVV10 on a finer k-mesh": 0.52}, "agreement": "The slab's 5 methods with dispersion agree on the sign, and span 0.30 eV, or 58% of r²SCAN+rVV10's value."}], "states": [{"state": "the saddle", "is": "a saddle", "energy_eV": 1.28, "lengths_Å": {"Hf81–Si49": 2.99, "Cl93–Si52": 2.25, "Hf81–Cl93": 2.73, "Si49–Si52": 2.87}, "angles_deg": {"Cl93–Hf81–Si49": 71, "Si52–Si49–Hf81": 92, "Hf81–Cl93–Si52": 115, "Si49–Si52–Cl93": 80}, "imaginary_wavenumber_per_cm": 140, "bonded_neighbours_Å": {"Si49": "H73 1.57, Si48 2.34, Si41 2.34, Si52 2.87, Hf81 2.99", "Si52": "H76 1.51, Cl93 2.25, Si43 2.35, Si44 2.35, Si49 2.87", "Hf81": "H73 2.02, Cl92 2.36, Cl94 2.38, Cl93 2.73, C82 2.44, C86 2.46, C83 2.47, C85 2.50, C84 2.50, Si49 2.99", "Cl93": "Si52 2.25, Hf81 2.73"}, "loewdin_charges_e": {"Si49": -0.06, "Si52": 0.36, "Hf81": 1.13, "Cl93": -0.22, "mean of all atoms": 0.04}, "gap_eV": {"r²SCAN+rVV10": 1.57, "HSE06-D3(BJ)": 2.02}, "dipole_e_Å": 0.33, "other_bonds_since_the_reactants": "H73–Hf81 formed"}, {"state": "the path's end", "is": "a minimum", "energy_eV": 0.52, "lengths_Å": {"Hf81–Si49": 2.62, "Cl93–Si52": 2.07, "Hf81–Cl93": 3.97, "Si49–Si52": 4.08}, "bonded_neighbours_Å": {"Si49": "H73 1.57, Si41 2.35, Si48 2.35, Hf81 2.62", "Si52": "H76 1.49, Cl93 2.07, Si43 2.34, Si44 2.36", "Hf81": "H73 2.25, Cl92 2.34, Cl94 2.35, C82 2.42, C86 2.45, C83 2.47, C85 2.49, C84 2.51, Si49 2.62", "Cl93": "Si52 2.07"}, "loewdin_charges_e": {"Si49": -0.1, "Si52": 0.48, "Hf81": 1.06, "Cl93": -0.24, "mean of all atoms": 0.04}, "gap_eV": {"r²SCAN+rVV10": 1.73, "HSE06-D3(BJ)": 2.16}, "dipole_e_Å": 0.14, "other_bonds_since_the_reactants": "H73–Hf81 formed"}]}, {"sort": "exchange of its C₅H₅ with the face's Si–H", "equation": "Si–H* + HfCpCl₃ → Si–HfCl₃* + CpH", "reacting_bonds": {"where_the_path's_search_began": "at a SiH bonded to three Si, with that group's own hydrogen", "bonds_to_form": ["H80–C83", "Hf81–Si56"], "bonds_to_break": ["Si56–H80"], "bonds_free_to_break_or_stay": ["Hf81–C82", "Hf81–C83", "Hf81–C84", "Hf81–C85", "Hf81–C86"]}, "outcome": "One saddle was found on the path.", "doubts": ["Some of these results are doubtful; see the notes after them."], "values": [{"quantity": "barrier, from the bound molecule to the highest saddle", "eV": {"r²SCAN+rVV10": 2.01, "HSE06-D3(BJ)": 1.97, "optB88-vdW": 1.93, "rev-vdW-DF2": 1.88, "r²SCAN+rVV10 on a finer k-mesh": 2.01}, "agreement": "The slab's 4 methods with dispersion span 0.13 eV, or 6% of r²SCAN+rVV10's value."}, {"quantity": "energy of the highest saddle, from the reactants apart", "eV": {"r²SCAN+rVV10": 1.54, "HSE06-D3(BJ)": 1.3, "optB88-vdW": 1.3, "rev-vdW-DF2": 1.43, "r²SCAN+rVV10 on a finer k-mesh": 1.54}, "agreement": "The slab's 4 methods with dispersion agree on the sign, and span 0.24 eV, or 16% of r²SCAN+rVV10's value."}, {"quantity": "reaction energy with all the products on the surface, from the reactants apart", "eV": {"r²SCAN+rVV10": 1.09, "HSE06-D3(BJ)": 0.8, "optB88-vdW": 0.8, "rev-vdW-DF2": 1.0, "r²SCAN+rVV10 on a finer k-mesh": 1.09}, "agreement": "The slab's 4 methods with dispersion agree on the sign, and span 0.29 eV, or 27% of r²SCAN+rVV10's value."}, {"quantity": "reaction energy with the by-product in the gas, from the reactants apart", "eV": {"r²SCAN+rVV10": 1.54, "HSE06-D3(BJ)": 1.24, "optB88-vdW": 1.26, "rev-vdW-DF2": 1.36, "r²SCAN+rVV10 on a finer k-mesh": 1.54}, "agreement": "The slab's 4 methods with dispersion agree on the sign, and span 0.30 eV, or 19% of r²SCAN+rVV10's value."}, {"quantity": "desorption energy of the by-product, which includes the surface's relaxation afterwards, with no barrier searched for", "eV": {"r²SCAN+rVV10": 0.45, "HSE06-D3(BJ)": 0.44, "optB88-vdW": 0.47, "rev-vdW-DF2": 0.36, "r²SCAN+rVV10 on a finer k-mesh": 0.45}, "agreement": "The slab's 4 methods with dispersion agree on the sign, and span 0.11 eV, or 24% of r²SCAN+rVV10's value."}], "notes": ["Where two minima follow each other on the path, the saddle between them wasn't located. They can differ in conformation or in bonding."], "states": [{"state": "the saddle", "is": "a saddle", "energy_eV": 1.54, "lengths_Å": {"H80–C83": 1.18, "Hf81–Si56": 2.89, "Si56–H80": 2.6, "Hf81–C82": 2.56, "Hf81–C83": 2.55, "Hf81–C84": 2.6, "Hf81–C85": 2.57, "Hf81–C86": 2.54}, "angles_deg": {"Si56–H80–C83": 164, "Hf81–C83–H80": 61, "H80–Si56–Hf81": 48, "C82–Hf81–Si56": 108, "C83–Hf81–Si56": 87, "C84–Hf81–Si56": 103, "C85–Hf81–Si56": 134, "C86–Hf81–Si56": 139}, "imaginary_wavenumber_per_cm": 22, "bonded_neighbours_Å": {"Si56": "Si47 2.39, Si48 2.39, Si51 2.44, Hf81 2.89", "H80": "C83 1.18, Hf81 2.24", "Hf81": "H80 2.24, Cl93 2.35, Cl94 2.41, Cl92 2.43, C86 2.54, C83 2.55, C82 2.56, C85 2.57, C84 2.60, Si56 2.89", "C82": "H87 1.08, C86 1.37, C83 1.48, Hf81 2.56", "C83": "H88 1.10, H80 1.18, C82 1.48, C84 1.48, Hf81 2.55", "C84": "H89 1.08, C85 1.37, C83 1.48, Hf81 2.60", "C85": "H90 1.08, C84 1.37, C86 1.45, Hf81 2.57", "C86": "H91 1.08, C82 1.37, C85 1.45, Hf81 2.54"}, "loewdin_charges_e": {"Si56": -0.09, "H80": 0.18, "Hf81": 1.02, "C82": -0.1, "C83": -0.25, "C84": -0.1, "C85": -0.13, "C86": -0.13, "mean of all atoms": 0.04}, "gap_eV": {"r²SCAN+rVV10": 1.06, "HSE06-D3(BJ)": 1.51}, "dipole_e_Å": 0.44}, {"state": "the path's end", "is": "a minimum", "energy_eV": 1.09, "lengths_Å": {"H80–C83": 1.1, "Hf81–Si56": 2.67, "Si56–H80": 4.94, "Hf81–C82": 4.14, "Hf81–C83": 3.74, "Hf81–C84": 2.79, "Hf81–C85": 2.79, "Hf81–C86": 3.68}, "bonded_neighbours_Å": {"Si56": "Si48 2.36, Si47 2.38, Si51 2.42, Hf81 2.67", "H80": "C83 1.10", "Hf81": "Cl93 2.31, Cl92 2.35, Cl94 2.38, Si56 2.67, C84 2.79, C85 2.79", "C82": "H87 1.08, C86 1.35, C83 1.49", "C83": "H80 1.10, H88 1.10, C82 1.49, C84 1.49", "C84": "H89 1.08, C85 1.37, C83 1.49, Hf81 2.79", "C85": "H90 1.08, C84 1.37, C86 1.45, Hf81 2.79", "C86": "H91 1.08, C82 1.35, C85 1.45"}, "loewdin_charges_e": {"Si56": -0.16, "H80": 0.23, "Hf81": 1.07, "C82": -0.07, "C83": -0.27, "C84": -0.15, "C85": -0.14, "C86": -0.14, "mean of all atoms": 0.04}, "gap_eV": {"r²SCAN+rVV10": 1.55, "HSE06-D3(BJ)": 2.06}, "dipole_e_Å": 0.5}, {"state": "the surface after the step", "is": "a minimum", "lengths_Å": {"Hf81–Si56": 2.65}, "bonded_neighbours_Å": {"Si56": "Si48 2.37, Si47 2.37, Si51 2.43, Hf81 2.65", "Hf81": "Cl92 2.30, Cl94 2.30, Cl93 2.31, Si56 2.65"}, "loewdin_charges_e": {"Si56": -0.23, "Hf81": 1.09, "mean of all atoms": 0.04}, "gap_eV": {"r²SCAN+rVV10": 1.69, "HSE06-D3(BJ)": 2.12}, "band_edges_from_the_vacuum_eV": {"r²SCAN+rVV10": {"highest_filled": -5.35, "lowest_empty": -3.65}, "HSE06-D3(BJ)": {"highest_filled": -5.58, "lowest_empty": -3.46}}, "dipole_e_Å": -0.03}], "notes_on_the_results": {"doubts": ["At the saddle none of the step's own bonds is clearly forming or breaking: each is either well beyond a bond's length or little changed by the unstable mode, in which Cl94 moves most. So it's either a very loose saddle or that of another motion on the way, such as a group's turning. Values that rest on it are this path's, and a better path may lie lower."]}}], "other_sorts_that_were_searched": [{"sort": "exchange of its Cl with the face's Si–H", "equation": "Si–H* + HfCpCl₃ → Si–Hf(C₅H₅)Cl₂* + HCl", "outcome": "The potential ranked it behind those above, so DFT didn't follow it."}], "rates": {"about": "Rates are by transition-state theory, from each named method's energies on r²SCAN+rVV10's structures, with a value for each temperature. The spread is the range of the methods' logarithms. rev-vdW-DF2 and optB88-vdW are close kin, so their agreement shows little. Gases are ideal, with their translation, rigid rotation, symmetry number and spin. Calculated vibrations are r²SCAN+rVV10's harmonic ones, of the whole molecule and of the surface's light atoms that it engages. A small imaginary one counts as real, and any under 50 cm⁻¹ is raised to that. Estimated vibrations come from a rule of ours, which turns a gas's rigid motions into soft vibrations and is fitted to calculated ones, so their prefactors are only typical ones. On 919 calculated states, most of them outside that fit, it misses the free energy's thermal part by 12% on average (about 13-fold in a rate at 280 °C), and by far more with bulky ligands, so it's shifted to match a like calculated state where there is one. Every site is taken to cover 0.2 nm², to match the calculated one, to ignore its neighbours and to trap each molecule that strikes it while it's empty. Desorption follows from that by detailed balance. “At once” marks a constant over kT/h, about 10¹³ s⁻¹, where this theory fails and no spread is given. A reaction's rate is how fast an unreacted site is converted for good, if that were its only reaction. A product can fall back until its by-product leaves, or until a further step uses it up, which is assumed to take a second. Only the time that a site spends unreacted is counted, so a rate can exceed that step's. The rate includes the wait for a molecule, so it can't exceed the collisions, and methods that all reach that limit may still differ on the barrier. Tunnelling, other conformers and a weakly bound molecule's free gliding are left out, so the spread isn't the whole error. These are single steps on an ideal face, and not rates of growth.", "celsius": [150, 250, 350, 450], "gas_pressure_Pa": 10, "log10_collisions_with_a_site_per_second": [4.1, 4.1, 4.1, 4.0], "the_whole_molecule": {"vibrations": "calculated", "entropy_of_adsorption_J_per_mol_K_at_250_C_and_1_bar": -184, "desorption": {"log10_rate_constant_per_second": {"r²SCAN+rVV10": ["at once", "at once", "at once", "at once"], "rev-vdW-DF2": ["at once", "at once", "at once", "at once"], "optB88-vdW": [11.3, 12.5, "at once", "at once"], "HSE06-D3(BJ)": [10.8, 12.1, 13.0, "at once"], "ωB97M-V": [11.4, 12.6, "at once", "at once"]}}, "log10_share_of_sites_taken_if_it_did_not_react": {"r²SCAN+rVV10": [-9.0, -9.9, -10.5, -10.9], "rev-vdW-DF2": [-9.2, -10.1, -10.6, -11.0], "optB88-vdW": [-7.2, -8.4, -9.2, -9.8], "HSE06-D3(BJ)": [-6.7, -8.0, -8.9, -9.5], "ωB97M-V": [-7.3, -8.5, -9.3, -9.9], "spread": [2.5, 2.1, 1.7, 1.5]}}, "reactions": [{"equation": "Si–H* + HfCpCl₃ → Si–Cl* + HfH(C₅H₅)Cl₂", "vibrations": "calculated", "over_its_transition_state_from_the_bound_molecule": {"log10_prefactor_per_second_at_250_C": 11.9, "arrhenius_activation_energy_eV_at_250_C": {"r²SCAN+rVV10": 1.17, "rev-vdW-DF2": 1.11, "optB88-vdW": 1.15, "HSE06-D3(BJ)": 1.11, "ωB97M-V": 1.22}, "log10_rate_constant_per_second": {"r²SCAN+rVV10": [-2.1, 0.5, 2.4, 3.7], "rev-vdW-DF2": [-1.4, 1.2, 2.9, 4.1], "optB88-vdW": [-1.9, 0.8, 2.5, 3.8], "HSE06-D3(BJ)": [-1.3, 1.2, 2.9, 4.1], "ωB97M-V": [-2.7, 0.1, 2.0, 3.3], "spread": [1.4, 1.1, 0.9, 0.8]}}, "log10_reverse_rate_constant_per_second": {"r²SCAN+rVV10": [9.4, 9.8, 10.2, 10.4], "rev-vdW-DF2": [9.5, 10.0, 10.3, 10.6], "optB88-vdW": [9.2, 9.8, 10.1, 10.4], "HSE06-D3(BJ)": [8.7, 9.3, 9.8, 10.1], "ωB97M-V": [8.0, 8.8, 9.3, 9.7], "spread": [1.5, 1.2, 1.0, 0.9]}, "desorption_of_its_by_product": {"log10_rate_constant_per_second": {"r²SCAN+rVV10": [12.4, "at once", "at once", "at once"], "rev-vdW-DF2": ["at once", "at once", "at once", "at once"], "optB88-vdW": [11.2, 12.5, "at once", "at once"], "HSE06-D3(BJ)": [9.8, 11.4, 12.4, 13.1], "ωB97M-V": [11.0, 12.3, "at once", "at once"]}}, "log10_chance_that_a_colliding_molecule_reacts_before_it_leaves": {"r²SCAN+rVV10": [-15.3, -13.5, -12.2, -11.2], "rev-vdW-DF2": [-14.7, -13.0, -11.8, -10.9], "optB88-vdW": [-13.2, -11.7, -10.7, -10.0], "HSE06-D3(BJ)": [-12.2, -10.9, -10.1, -9.4], "ωB97M-V": [-14.1, -12.5, -11.4, -10.6], "spread": [3.1, 2.6, 2.1, 1.8]}, "log10_rate_per_site_per_second_if_it_were_the_only_reaction": {"r²SCAN+rVV10": [-11.2, -9.4, -8.1, -7.2], "rev-vdW-DF2": [-10.6, -8.9, -7.7, -6.9], "optB88-vdW": [-9.0, -7.7, -6.7, -6.0], "HSE06-D3(BJ)": [-8.1, -6.8, -6.0, -5.4], "ωB97M-V": [-10.0, -8.4, -7.4, -6.5], "spread": [3.1, 2.6, 2.1, 1.8]}}, {"equation": "HfCpCl₃ → Hf(C₅H₅)Cl₂* + Cl*, opening one of the face's Si–Si bonds", "note": "By r²SCAN+rVV10 at 150 °C its product mostly falls back, so its rate rests on the assumed further step, and would be higher if that is quicker.", "vibrations": "calculated and estimated", "over_its_transition_state_from_the_bound_molecule": {"log10_prefactor_per_second_at_250_C": 11.9, "log10_rate_constant_per_second": {"r²SCAN+rVV10": [-9.2, -5.2, -2.5, -0.5], "rev-vdW-DF2": [-7.9, -4.1, -1.5, 0.3], "optB88-vdW": [-8.3, -4.5, -1.8, 0.0], "HSE06-D3(BJ)": [-8.4, -4.6, -1.9, 0.0], "ωB97M-V": [-10.3, -6.1, -3.2, -1.1], "spread": [2.4, 2.0, 1.7, 1.4]}}, "log10_rate_per_site_per_second_if_it_were_the_only_reaction": {"r²SCAN+rVV10": [-21.8, -20.5, -19.6, -18.9], "rev-vdW-DF2": [-21.5, -20.2, -19.3, -18.7], "optB88-vdW": [-19.1, -18.3, -17.7, -17.3], "HSE06-D3(BJ)": [-18.2, -17.6, -17.1, -16.8], "ωB97M-V": [-19.4, -18.6, -18.0, -17.5], "spread": [3.6, 2.9, 2.5, 2.1]}}, {"equation": "Si–H* + HfCpCl₃ → Si–HfCl₃* + CpH", "vibrations": "calculated and estimated", "over_its_transition_state_from_the_bound_molecule": {"log10_prefactor_per_second_at_250_C": 11.9, "log10_rate_constant_per_second": {"r²SCAN+rVV10": [-12.4, -7.8, -4.6, -2.4], "rev-vdW-DF2": [-10.9, -6.5, -3.6, -1.4], "optB88-vdW": [-11.4, -7.0, -4.0, -1.8], "HSE06-D3(BJ)": [-11.9, -7.3, -4.3, -2.0], "spread": [1.5, 1.3, 1.0, 1.0]}}, "log10_rate_per_site_per_second_if_it_were_the_only_reaction": {"r²SCAN+rVV10": [-21.5, -17.7, -15.1, -13.2], "rev-vdW-DF2": [-20.1, -16.6, -14.2, -12.4], "optB88-vdW": [-18.6, -15.4, -13.2, -11.6], "HSE06-D3(BJ)": [-18.6, -15.4, -13.2, -11.6], "spread": [2.9, 2.3, 1.9, 1.6]}}]}, "run_times": ["placing of the adsorbate's starts, by geometry alone: 3 s on 4 vCPUs (Intel Xeon).", "relaxations with a learned potential, and not DFT, 2 runs (94 atoms): 1 to 37 s each on one shared H100.", "anneals by molecular dynamics, and relaxations with a learned potential, and not DFT, 4 runs (80 to 94 atoms): 16 to 49 s each on one shared H100.", "search for poses with the learned potential PET-MAD-S 1.6.0 and D3 (94 atoms): 741 s on 16 vCPUs (AMD EPYC).", "r²SCAN+rVV10 relaxation, with the learned potential PET-MAD choosing the steps, 14 runs (80 to 94 atoms): 29 to 329 s each on 16 vCPUs (AMD EPYC, Intel Xeon).", "r²SCAN+rVV10 single point, with a search for lower electronic states, 22 runs (80 to 94 atoms): 45 to 629 s each on 16 vCPUs (AMD EPYC, Intel Xeon).", "r²SCAN+rVV10 relaxation of a molecule in the DFT code, with the learned potential PET-MAD choosing the steps, 3 runs (11 to 14 atoms): 22 to 69 s each on 8 vCPUs (AMD EPYC, Intel Xeon).", "r²SCAN+rVV10 single point of a molecule in the DFT code, with a search for lower electronic states, 6 runs (11 to 14 atoms): 46 to 136 s each on 8 vCPUs (AMD EPYC, Intel Xeon).", "search for the step's paths with the learned potential PET-MAD and D3(BJ), 4 runs (94 atoms): 911 to 1,969 s each on 32 vCPUs (AMD EPYC, Intel Xeon).", "first guesses at the step's saddles with the learned potential PET-MAD and D3(BJ), 4 runs (94 atoms): 213 to 302 s each on 16 vCPUs (AMD EPYC).", "searches for saddles and their ends with a learned potential, and not DFT, 12 runs (94 atoms): 20 to 325 s each on one shared H100.", "turning groups about their bonds, with no energies, 4 runs: 2 s each on 4 vCPUs (AMD EPYC).", "checks of the proposed structures with the learned potential PET-MAD and D3(BJ), 4 runs (94 atoms): 61 to 101 s each on 8 vCPUs (AMD EPYC).", "r²SCAN+rVV10 search for saddles and their ends in the DFT code, with the learned potential PET-MAD choosing the steps, 3 runs (94 atoms): 2,427 to 9,546 s each on 32 vCPUs (Intel Xeon).", "rev-vdW-DF2 single point of a molecule in the DFT code, with a search for lower electronic states, 3 runs (11 to 14 atoms): 23 to 72 s each on 8 vCPUs (AMD EPYC, Intel Xeon).", "optB88-vdW single point of a molecule in the DFT code, with a search for lower electronic states, 3 runs (11 to 14 atoms): 23 to 49 s each on 8 vCPUs (AMD EPYC, Intel Xeon).", "HSE06-D3(BJ) single point of a molecule in the DFT code, with a search for lower electronic states, 2 runs (14 atoms): 17 s each on one H100.", "ωB97M-V single point of a molecule in the DFT code, with a search for lower electronic states, 2 runs (14 atoms): 22 to 25 s each on one H100.", "rev-vdW-DF2 single point, with a search for lower electronic states, 2 runs (80 to 94 atoms): 31 to 120 s each on 16 vCPUs (AMD EPYC, Intel Xeon).", "optB88-vdW single point, with a search for lower electronic states, 2 runs (80 to 94 atoms): 44 to 67 s each on 16 vCPUs (AMD EPYC, Intel Xeon).", "HSE06-D3(BJ) single point, with a search for lower electronic states (80 atoms): 17 s on one H200.", "ωB97M-V single point, with a search for lower electronic states (80 atoms): 43 s on one H200.", "rev-vdW-DF2 single points on 4 structures in the DFT code, with a search for lower electronic states, 2 runs (94 atoms): 178 to 255 s each on 16 vCPUs (AMD EPYC).", "optB88-vdW single points on 4 structures in the DFT code, with a search for lower electronic states, 2 runs (94 atoms): 195 to 517 s each on 16 vCPUs (AMD EPYC, Intel Xeon).", "HSE06-D3(BJ) single points on 4 structures in the DFT code, with a search for lower electronic states (94 atoms): 79 s on one H100.", "ωB97M-V single points on 4 structures in the DFT code, with a search for lower electronic states (94 atoms): 207 s on one H100.", "r²SCAN+rVV10 single points on 4 structures in the DFT code, with a search for lower electronic states, 2 runs (94 atoms): 971 to 2,205 s each on 16 vCPUs (Intel Xeon).", "HSE06-D3(BJ) single point of a molecule in the DFT code, with a search for lower electronic states (11 atoms): 107 s on 8 vCPUs (Intel Xeon).", "HSE06-D3(BJ) single points on 4 structures in the DFT code, with a search for lower electronic states (94 atoms): 1,057 s on 16 vCPUs (AMD EPYC).", "rev-vdW-DF2 single points on 3 structures in the DFT code, with a search for lower electronic states (94 atoms): 438 s on 16 vCPUs (Intel Xeon).", "optB88-vdW single points on 3 structures in the DFT code, with a search for lower electronic states (94 atoms): 439 s on 16 vCPUs (Intel Xeon).", "HSE06-D3(BJ) single points on 3 structures in the DFT code, with a search for lower electronic states (94 atoms): 1,112 s on 16 vCPUs (AMD EPYC).", "ωB97M-V single points on 3 structures in the DFT code, with a search for lower electronic states (94 atoms): 10,354 s on 16 vCPUs (Intel Xeon).", "r²SCAN+rVV10 single points on 3 structures in the DFT code, with a search for lower electronic states (94 atoms): 539 s on 16 vCPUs (AMD EPYC).", "r²SCAN+rVV10 force constants by finite differences in the DFT code, 10 runs (80 to 94 atoms): 96 to 1,503 s each on 16 vCPUs (AMD EPYC, Intel Xeon).", "r²SCAN+rVV10 force constants by finite differences in the DFT code, 2 runs (14 atoms): 666 to 1,168 s each on 8 vCPUs (Intel Xeon).", "HSE06-D3(BJ) single point, with a search for lower electronic states (94 atoms): 436 s on 16 vCPUs (Intel Xeon).", "ωB97M-V single point, with a search for lower electronic states (94 atoms): 2,969 s on 16 vCPUs (Intel Xeon)."]}